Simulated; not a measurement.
{"formula": "C15H18N2O2S", "space_group": "P-1", "property": "spin–orbit splittings at the band edges", "method": {"name": "r²SCAN with spin–orbit coupling", "program": "dft", "known_error": "In our tests on 11 semiconductors with no atom heavier than tellurium, r²SCAN's split-off energies were typically 5% under the measured ones (in Carrier and Wei, arXiv:cond-mat/0403409), while its gaps are usually too narrow, and its spin splittings have had only one test against measurement (Sakano et al., arXiv:1205.3005)."}, "notes": ["The bands, and so the gap, were made self-consistent with spin–orbit coupling, with no atom moved.", "The crystal has an inversion, which with time reversal keeps every level twofold, so no band's spins are split.", "Coordinates of k are in the reciprocal axes of the conventional cell.", "The remaining notes are on the crystal's structure and ground state.", "In a crystal of molecules, the gap in r²SCAN+rVV10 was typically 35 to 45% narrower than by G₀W₀ in our tests."], "structure": {"cell": {"a": 7.909, "b": 7.891, "c": 11.789, "alpha": 86.65, "beta": 80.67, "gamma": 66.58}, "sites": [["C", "2i", 0.0457, 0.2266, 0.0033], ["C", "2i", 0.0592, 0.3771, 0.8206], ["C", "2i", 0.1328, 0.5776, 0.1768], ["C", "2i", 0.1504, 0.2792, 0.912], ["C", "2i", 0.1424, 0.7343, 0.9929], ["C", "2i", 0.1719, 0.9429, 0.3199], ["C", "2i", 0.2175, 0.1887, 0.5674], ["C", "2i", 0.2242, 0.9666, 0.4317], ["C", "2i", 0.2282, 0.6365, 0.084], ["C", "2i", 0.2451, 0.4647, 0.2663], ["C", "2i", 0.2509, 0.7889, 0.8921], ["C", "2i", 0.3229, 0.0396, 0.6331], ["C", "2i", 0.3234, 0.8221, 0.4966], ["C", "2i", 0.3517, 0.2295, 0.9217], ["C", "2i", 0.3714, 0.861, 0.5982], ["H", "2i", 0.0208, -0.0074, 0.3245], ["H", "2i", 0.1147, 0.152, 0.0742], ["H", "2i", 0.0883, 0.2473, 0.4234], ["H", "2i", 0.1723, 0.4987, 0.354], ["H", "2i", 0.1607, 0.907, 0.8477], ["H", "2i", 0.2368, 0.7983, 0.2948], ["H", "2i", 0.2174, 0.0242, 0.2531], ["H", "2i", 0.2797, 0.3178, 0.2527], ["H", "2i", 0.3172, 0.6748, 0.8302], ["H", "2i", 0.3642, 0.0694, 0.71], ["H", "2i", 0.3662, 0.682, 0.4672], ["H", "2i", 0.3754, 0.603, 0.0832], ["H", "2i", 0.3752, 0.4849, 0.2582], ["H", "2i", 0.3602, 0.8228, 0.9184], ["H", "2i", 0.3804, 0.1602, 1.0034], ["H", "2i", 0.3829, 0.3522, 0.9188], ["H", "2i", 0.4485, 0.1394, 0.8523], ["H", "2i", 0.4498, 0.7474, 0.6496], ["O", "2i", 0.0696, 0.653, 0.6915], ["O", "2i", 0.3694, 0.4019, 0.7136], ["N", "2i", 0.1531, 0.3699, 0.5864], ["N", "2i", 0.1719, 0.1418, 0.4698], ["S", "2i", 0.1762, 0.4552, 0.6992]], "relaxed_in": "r²SCAN+rVV10", "starting_structure": "a measured one from the Crystallography Open Database"}, "values": {"r²SCAN_gap_without_the_coupling_eV": 3.17, "r²SCAN_gap_with_the_coupling_eV": 3.17, "valence_top_at": "zone-boundary point k = (0.5, 0.5, 0)", "conduction_bottom_at": "zone-boundary point k = (0.5, 0, 0)", "valence_spin_splitting_meV": 0, "valence_spin_splitting_coefficient_α_eV_Å": 0, "conduction_spin_splitting_meV": 0, "conduction_spin_splitting_coefficient_α_eV_Å": 0}, "ground_state": {"method": "r²SCAN+rVV10", "program": "dft", "energy_above_hull_meV_per_atom": 171, "magnetic_order": "none"}, "notes_on_the_results": {"notes": ["Without the coupling, neither edge is a threefold level that lies clear of the other bands, so no split-off energy is given."]}, "run_times": {"this_property": ["r²SCAN single point, 2 runs (76 atoms): 17 s (18 k-points) and 33 s (75 k-points) on 16 vCPUs (Intel Xeon).", "r²SCAN single point with band energies, 2 runs (76 atoms, 18 k-points): 13 s (bands at 45 k-points) and 30 s (bands at 96 k-points) on 16 vCPUs (AMD EPYC).", "r²SCAN+SOC single point with band energies (76 atoms, 18 k-points, with a search for the band edges over many further k-points): 32 s on 16 vCPUs (AMD EPYC).", "Together these used 33 vCPU-minutes."]}}